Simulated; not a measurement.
{"series": "Loss of an alkene from X in SnMe3X, in the gas", "what_changes": "the ligand X", "about": "These values are gathered from the members' own records, and the series may have further members that aren't given here. A pair of members is compared in the methods that have both. The methods disagree on it if two put it in opposite orders, each by more than any stated margin, and it's otherwise too close to tell if one is within that margin. Signs are counted likewise. A percentage is null where the mean size is within the margin. Agreement between methods doesn't show that they're right.", "quantities": [{"quantity": "the reaction's enthalpy at 298 K, in kJ/mol", "methods_and_checks": ["Single points, in Gaussian bases, on PBE0-D3(BJ) structures, with shared vibrational and spin–orbit terms. CCSD(T) is in a triple-zeta basis, with MP2's correction to quadruple zeta. A member may never have been made. The check that follows covers only the members that are marked as within it. On 16 measured enthalpies of reductive elimination (of H2, CH4, SiH4 or a halogen, mostly from groups 13 and 14), ωB97M-V is off by a mean of 11 kJ/mol (3.7%), and passes the marks that were set beforehand."], "members": [{"member": "SnMe3(NHEt) (X = NHEt, ethylamido)", "ωB97M-V": 62.5, "PBE0-D3(BJ)": 76.8, "r²SCAN-D4": 66.7, "ωB97M(2)": 64.3, "CCSD(T)": 59.6}, {"member": "SnMe3(NHiPr) (X = NHiPr, isopropylamido)", "ωB97M-V": 65.1, "PBE0-D3(BJ)": 74.3, "r²SCAN-D4": 66.1, "ωB97M(2)": 67.7, "CCSD(T)": 64.4}, {"member": "SnMe3(NHtBu) (X = NHtBu, tert-butylamido)", "ωB97M-V": 64.3, "PBE0-D3(BJ)": 68.8, "r²SCAN-D4": 61.9, "ωB97M(2)": 67.0, "CCSD(T)": 65.0}, {"member": "SnMe3(NEtMe) (X = NEtMe, ethylmethylamido)", "ωB97M-V": 79.8, "PBE0-D3(BJ)": 92.1, "r²SCAN-D4": 84.0, "ωB97M(2)": 81.6, "CCSD(T)": 76.7}, {"member": "SnMe3(NEt2) (X = NEt2, diethylamido)", "ωB97M-V": 77.0, "PBE0-D3(BJ)": 88.7, "r²SCAN-D4": 80.1, "ωB97M(2)": 78.5, "CCSD(T)": 73.9}, {"member": "SnMe3(NiPr2) (X = NiPr2, diisopropylamido)", "ωB97M-V": 62.9, "PBE0-D3(BJ)": 70.4, "r²SCAN-D4": 60.8, "ωB97M(2)": 64.3, "CCSD(T)": 61.2}, {"member": "SnMe3(OEt) (X = OEt, ethoxo)", "ωB97M-V": 54.7, "PBE0-D3(BJ)": 67.4, "r²SCAN-D4": 61.1, "ωB97M(2)": 56.3, "CCSD(T)": 51.1}, {"member": "SnMe3(OiPr) (X = OiPr, isopropoxo)", "ωB97M-V": 60.6, "PBE0-D3(BJ)": 68.3, "r²SCAN-D4": 63.8, "ωB97M(2)": 62.3, "CCSD(T)": 58.6}, {"member": "SnMe3(OtBu) (X = OtBu, tert-butoxo)", "ωB97M-V": 61.5, "PBE0-D3(BJ)": 64.2, "r²SCAN-D4": 61.5, "ωB97M(2)": 63.0, "CCSD(T)": 60.6}], "agreement": {"margin": 4.0, "all methods": {"on_each_member's_sign": {"agree": 9, "disagree": 0}, "on_each_pair's_order": {"agree": 16, "disagree": 1, "too_close_to_tell": 19}}, "PBE0-D3(BJ) against ωB97M-V": {"on_each_member's_sign": {"agree": 9, "disagree": 0}, "on_each_pair's_order": {"agree": 17, "disagree": 0, "too_close_to_tell": 19}, "mean_difference": 9.18, "mean_absolute_difference_as_percent_of_the_mean_size": 14.0, "mean_absolute_difference_in_changes_between_members_as_percent_of_their_mean_size": 53.3}, "r²SCAN-D4 against ωB97M-V": {"on_each_member's_sign": {"agree": 9, "disagree": 0}, "on_each_pair's_order": {"agree": 16, "disagree": 0, "too_close_to_tell": 20}, "mean_difference": 1.96, "mean_absolute_difference_as_percent_of_the_mean_size": 4.5, "mean_absolute_difference_in_changes_between_members_as_percent_of_their_mean_size": 40.8}, "ωB97M(2) against ωB97M-V": {"on_each_member's_sign": {"agree": 9, "disagree": 0}, "on_each_pair's_order": {"agree": 21, "disagree": 0, "too_close_to_tell": 15}, "mean_difference": 1.84, "mean_absolute_difference_as_percent_of_the_mean_size": 2.8, "mean_absolute_difference_in_changes_between_members_as_percent_of_their_mean_size": 5.9}, "CCSD(T) against ωB97M-V": {"on_each_member's_sign": {"agree": 9, "disagree": 0}, "on_each_pair's_order": {"agree": 21, "disagree": 0, "too_close_to_tell": 15}, "mean_difference": -1.92, "mean_absolute_difference_as_percent_of_the_mean_size": 3.2, "mean_absolute_difference_in_changes_between_members_as_percent_of_their_mean_size": 18.9}}}, {"quantity": "the saddle point's enthalpy over the separate reactants at 298 K, in kJ/mol", "methods_and_checks": ["Single points, in Gaussian bases, on PBE0-D3(BJ) structures, with shared vibrational and spin–orbit terms. CCSD(T) is in a triple-zeta basis, with MP2's correction to quadruple zeta. A member may never have been made. The check that follows covers only the members that are marked as within it. A check on 9 measured activation energies (of β-hydride elimination from alkyls of B, Al and Ga, and of the decay of SiH4, Si2H6 and GeH4) missed its marks, as only 5 gave a saddle in PBE0. With ωB97M-V added for such saddles, 9 of the same cases give one, and ωB97M-V is off by a mean of 10 kJ/mol (6.3%), and most on Si2H6, whose saddle lies under its products. Its changes between like molecules are 83% off, and too few are clear for a verdict."], "members": [{"member": "SnMe3(NHEt) (X = NHEt, ethylamido)", "ωB97M-V": 256.4, "PBE0-D3(BJ)": 246.7, "r²SCAN-D4": 242.3, "ωB97M(2)": 258.7, "CCSD(T)": 257.0}, {"member": "SnMe3(NHiPr) (X = NHiPr, isopropylamido)", "ωB97M-V": 264.7, "PBE0-D3(BJ)": 253.4, "r²SCAN-D4": 248.7, "ωB97M(2)": 267.1, "CCSD(T)": 265.2}, {"member": "SnMe3(NHtBu) (X = NHtBu, tert-butylamido)", "ωB97M-V": 265.1, "PBE0-D3(BJ)": 256.6, "r²SCAN-D4": 254.0, "ωB97M(2)": 268.7, "CCSD(T)": 267.4}, {"member": "SnMe3(NEtMe) (X = NEtMe, ethylmethylamido)", "ωB97M-V": 250.6, "PBE0-D3(BJ)": 242.2, "r²SCAN-D4": 238.2, "ωB97M(2)": 251.6, "CCSD(T)": 249.7}, {"member": "SnMe3(NEt2) (X = NEt2, diethylamido)", "ωB97M-V": 250.6, "PBE0-D3(BJ)": 242.7, "r²SCAN-D4": 238.6, "ωB97M(2)": 251.9, "CCSD(T)": 250.2}, {"member": "SnMe3(NiPr2) (X = NiPr2, diisopropylamido)", "ωB97M-V": 249.8, "PBE0-D3(BJ)": 243.0, "r²SCAN-D4": 239.1, "ωB97M(2)": 252.3, "CCSD(T)": 250.3}, {"member": "SnMe3(OEt) (X = OEt, ethoxo)", "ωB97M-V": 254.2, "PBE0-D3(BJ)": 248.6, "r²SCAN-D4": 240.6, "ωB97M(2)": 256.2, "CCSD(T)": 256.9}, {"member": "SnMe3(OiPr) (X = OiPr, isopropoxo)", "ωB97M-V": 255.0, "PBE0-D3(BJ)": 247.8, "r²SCAN-D4": 238.1, "ωB97M(2)": 255.9, "CCSD(T)": 257.4}, {"member": "SnMe3(OtBu) (X = OtBu, tert-butoxo)", "ωB97M-V": 250.2, "PBE0-D3(BJ)": 240.7, "r²SCAN-D4": 227.2, "ωB97M(2)": 249.4, "CCSD(T)": 252.3}], "agreement": {"margin": 4.0, "all methods": {"on_each_member's_sign": {"agree": 9, "disagree": 0}, "on_each_pair's_order": {"agree": 17, "disagree": 0, "too_close_to_tell": 19}}, "PBE0-D3(BJ) against ωB97M-V": {"on_each_member's_sign": {"agree": 9, "disagree": 0}, "on_each_pair's_order": {"agree": 21, "disagree": 0, "too_close_to_tell": 15}, "mean_difference": -8.32, "mean_absolute_difference_as_percent_of_the_mean_size": 3.3, "mean_absolute_difference_in_changes_between_members_as_percent_of_their_mean_size": 30.4}, "r²SCAN-D4 against ωB97M-V": {"on_each_member's_sign": {"agree": 9, "disagree": 0}, "on_each_pair's_order": {"agree": 17, "disagree": 0, "too_close_to_tell": 19}, "mean_difference": -14.4, "mean_absolute_difference_as_percent_of_the_mean_size": 5.7, "mean_absolute_difference_in_changes_between_members_as_percent_of_their_mean_size": 63.2}, "ωB97M(2) against ωB97M-V": {"on_each_member's_sign": {"agree": 9, "disagree": 0}, "on_each_pair's_order": {"agree": 20, "disagree": 0, "too_close_to_tell": 16}, "mean_difference": 1.69, "mean_absolute_difference_as_percent_of_the_mean_size": 0.7, "mean_absolute_difference_in_changes_between_members_as_percent_of_their_mean_size": 21.7}, "CCSD(T) against ωB97M-V": {"on_each_member's_sign": {"agree": 9, "disagree": 0}, "on_each_pair's_order": {"agree": 23, "disagree": 0, "too_close_to_tell": 13}, "mean_difference": 1.09, "mean_absolute_difference_as_percent_of_the_mean_size": 0.5, "mean_absolute_difference_in_changes_between_members_as_percent_of_their_mean_size": 23.2}}}]}